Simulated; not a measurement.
{"series": "SiCl2* → SiCl* + Cl* on NiSi(111)", "what_changes": "the layer that covers the face", "about": "These values are gathered from the members' own records, and the series may have further members that aren't given here. A pair of members is compared in the methods that have both. The methods disagree on it if two put it in opposite orders, each by more than any stated margin, and it's otherwise too close to tell if one is within that margin. Signs are counted likewise. A percentage is null where the mean size is within the margin. Agreement between methods doesn't show that they're right.", "quantities": [{"quantity": "the top above the free molecule, in eV", "methods_and_checks": ["Plane-wave PAW DFT. rev-vdW-DF2 made the structures and vibrations, from starts that learned potentials proposed, and r²SCAN+rVV10, optB88-vdW and RPBE are single points on those structures. optB88-vdW is close kin to rev-vdW-DF2, so their agreement shows little. RPBE has no dispersion, so it binds large fragments too weakly, to the slab and to each other. A star marks what is adsorbed. Energies are electronic, with no zero-point energy unless they say so. PET-MAD ran with D3 dispersion. A covered cell keeps its whole layer, and no barrier to getting through that is counted. Against 15 barriers of small molecules on Ru, Rh, Ir and NiAl, derived from measurements (three are those of functionals that match molecular beams, one of them RPBE), the mean absolute error was 0.41 eV (46% of the mean size) in rev-vdW-DF2, 0.50 (55%) in r²SCAN+rVV10, 0.35 (39%) in optB88-vdW and 0.16 (18%) in RPBE. On average rev-vdW-DF2 put the 7 from the gas 0.56 eV (77%) too low, the 5 splittings on the surface 0.29 eV (31%) too low and the 3 recombinations 0.28 eV (22%) too high. In rev-vdW-DF2, 29 differences between them of over 0.2 eV (0.87 on average) were 58% off, and 86% had the right sign. So rev-vdW-DF2 missed our pass mark (0.2 eV and 25%, with differences under 50% off and 85% right in sign). RPBE met it. Trends between faces are barely tested. No measured case had a halogen, a precursor or a large ligand, or was on Mo or a silicide. That check is of clean faces. Among spectators only two values were checked, water's binding among O on Ru and CO's barrier to burning among O on Rh (with 0.44 of a layer, against the measured 0.5), and the mean absolute error was 0.18 eV (20% of the mean size) in rev-vdW-DF2, 0.33 (37%) in r²SCAN+rVV10, 0.18 (21%) in optB88-vdW and 0.27 (30%) in RPBE. These are too few for a pass."], "members": [{"member": "none", "rev-vdW-DF2": -2.05, "r²SCAN+rVV10": -2.46, "optB88-vdW": -1.94, "RPBE": -1.25}, {"member": "Cl*, 4 in the cell, or 3.5 a nm²", "note": "Its own record lists doubts.", "rev-vdW-DF2": -1.58, "r²SCAN+rVV10": -2.09, "optB88-vdW": -1.5, "RPBE": -0.59}, {"member": "Si*, 15 in the cell, or 13.0 a nm²", "rev-vdW-DF2": -1.5, "r²SCAN+rVV10": -1.63, "optB88-vdW": -1.53, "RPBE": -0.81}], "agreement": {"margin": 0.05, "all methods but RPBE": {"on_each_member's_sign": {"agree": 3, "disagree": 0}, "on_each_pair's_order": {"agree": 2, "disagree": 0, "too_close_to_tell": 1}}, "all methods": {"on_each_member's_sign": {"agree": 3, "disagree": 0}, "on_each_pair's_order": {"agree": 2, "disagree": 1}}, "r²SCAN+rVV10 against rev-vdW-DF2": {"on_each_member's_sign": {"agree": 3, "disagree": 0}, "on_each_pair's_order": {"agree": 3, "disagree": 0}, "mean_difference": -0.35, "mean_absolute_difference_as_percent_of_the_mean_size": 20.5, "mean_absolute_difference_in_changes_between_members_as_percent_of_their_mean_size": 69.1}, "optB88-vdW against rev-vdW-DF2": {"on_each_member's_sign": {"agree": 3, "disagree": 0}, "on_each_pair's_order": {"agree": 2, "disagree": 0, "too_close_to_tell": 1}, "mean_difference": 0.0533, "mean_absolute_difference_as_percent_of_the_mean_size": 4.3, "mean_absolute_difference_in_changes_between_members_as_percent_of_their_mean_size": 25.5}, "RPBE against rev-vdW-DF2": {"on_each_member's_sign": {"agree": 3, "disagree": 0}, "on_each_pair's_order": {"agree": 2, "disagree": 1}, "mean_difference": 0.827, "mean_absolute_difference_as_percent_of_the_mean_size": 48.3, "mean_absolute_difference_in_changes_between_members_as_percent_of_their_mean_size": 54.5}}}]}